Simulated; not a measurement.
{"series": "Responses to fields and strains: HfO2 with n Ca on cation sites and n W on cation sites, in a cell of 32 formula units, stress-free", "what_changes": "the number n", "about": "These values are gathered from the members' own records, and the series may have further members that aren't given here. A pair of members is compared in the methods that have both. The methods disagree on it if two put it in opposite orders, each by more than any stated margin, and it's otherwise too close to tell if one is within that margin. Signs are counted likewise. A percentage is null where the mean size is within the margin. Agreement between methods doesn't show that they're right.", "quantities": [{"quantity": "the polar phase's mean static permittivity", "methods_and_checks": ["DFT, for one domain at 0 K, from structures that the learned potential PET-MAD proposed. Each functional has its own relaxations. Against measurements, the static permittivity of stress-free cells in r²SCAN+rVV10 had errors of −31 to +145% (8 values) in HfO2 and its alloys and −11 to +27% (6 values) in ZrO2 and its alloys."], "members": [{"member": "n = 0 (Hf32O64)", "r²SCAN+rVV10": 20.9, "r²SCAN": 21.6, "PBEsol": 22.3, "LDA": 21.1, "HSE06": 20.8}, {"member": "n = 1 (Hf30CaWO64)", "r²SCAN+rVV10": 21.7, "r²SCAN": 22.6, "PBEsol": 23.1, "LDA": 21.7, "HSE06": 21.8}, {"member": "n = 2 (Hf28Ca2W2O64)", "r²SCAN+rVV10": 22.4, "r²SCAN": 23.4, "PBEsol": 23.9, "LDA": 22.4, "HSE06": 22.7}], "agreement": {"margin": 0.2, "all methods": {"on_each_member's_sign": {"agree": 3, "disagree": 0}, "on_each_pair's_order": {"agree": 3, "disagree": 0}}, "r²SCAN against r²SCAN+rVV10": {"on_each_member's_sign": {"agree": 3, "disagree": 0}, "on_each_pair's_order": {"agree": 3, "disagree": 0}, "mean_difference": 0.867, "mean_absolute_difference_as_percent_of_the_mean_size": 4.0, "mean_absolute_difference_in_changes_between_members_as_percent_of_their_mean_size": 20.0}, "PBEsol against r²SCAN+rVV10": {"on_each_member's_sign": {"agree": 3, "disagree": 0}, "on_each_pair's_order": {"agree": 3, "disagree": 0}, "mean_difference": 1.43, "mean_absolute_difference_as_percent_of_the_mean_size": 6.6, "mean_absolute_difference_in_changes_between_members_as_percent_of_their_mean_size": 6.7}, "LDA against r²SCAN+rVV10": {"on_each_member's_sign": {"agree": 3, "disagree": 0}, "on_each_pair's_order": {"agree": 3, "disagree": 0}, "mean_difference": 0.0667, "mean_absolute_difference_as_percent_of_the_mean_size": 0.3, "mean_absolute_difference_in_changes_between_members_as_percent_of_their_mean_size": 13.3}, "HSE06 against r²SCAN+rVV10": {"on_each_member's_sign": {"agree": 3, "disagree": 0}, "on_each_pair's_order": {"agree": 3, "disagree": 0}, "mean_difference": 0.1, "mean_absolute_difference_as_percent_of_the_mean_size": 0.8, "mean_absolute_difference_in_changes_between_members_as_percent_of_their_mean_size": 26.7}}}, {"quantity": "the polar phase's e33, in C/m²", "methods_and_checks": ["DFT, for one domain at 0 K, from structures that the learned potential PET-MAD proposed. Each functional has its own relaxations. Signs are for an axis along the polarisation, as counted from the fluorite structure. This quantity wasn't checked against measurements in HfO2 or ZrO2."], "members": [{"member": "n = 0 (Hf32O64)", "r²SCAN+rVV10": -1.4, "r²SCAN": -1.27, "PBEsol": -1.34, "LDA": -1.47, "HSE06": -1.3}, {"member": "n = 1 (Hf30CaWO64)", "r²SCAN+rVV10": -1.43, "r²SCAN": -1.37, "PBEsol": -1.36, "LDA": -1.46, "HSE06": -1.41}, {"member": "n = 2 (Hf28Ca2W2O64)", "r²SCAN+rVV10": -1.46, "r²SCAN": -1.39, "PBEsol": -1.38, "LDA": -1.48, "HSE06": -1.42}], "agreement": {"margin": 0.015, "all methods": {"on_each_member's_sign": {"agree": 3, "disagree": 0}, "on_each_pair's_order": {"agree": 0, "disagree": 0, "too_close_to_tell": 3}}, "r²SCAN against r²SCAN+rVV10": {"on_each_member's_sign": {"agree": 3, "disagree": 0}, "on_each_pair's_order": {"agree": 3, "disagree": 0}, "mean_difference": 0.0867, "mean_absolute_difference_as_percent_of_the_mean_size": 6.1, "mean_absolute_difference_in_changes_between_members_as_percent_of_their_mean_size": 116.7}, "PBEsol against r²SCAN+rVV10": {"on_each_member's_sign": {"agree": 3, "disagree": 0}, "on_each_pair's_order": {"agree": 3, "disagree": 0}, "mean_difference": 0.07, "mean_absolute_difference_as_percent_of_the_mean_size": 4.9, "mean_absolute_difference_in_changes_between_members_as_percent_of_their_mean_size": 33.3}, "LDA against r²SCAN+rVV10": {"on_each_member's_sign": {"agree": 3, "disagree": 0}, "on_each_pair's_order": {"agree": 1, "disagree": 0, "too_close_to_tell": 2}, "mean_difference": -0.04, "mean_absolute_difference_as_percent_of_the_mean_size": 2.8, "mean_absolute_difference_in_changes_between_members_as_percent_of_their_mean_size": 83.3}, "HSE06 against r²SCAN+rVV10": {"on_each_member's_sign": {"agree": 3, "disagree": 0}, "on_each_pair's_order": {"agree": 2, "disagree": 0, "too_close_to_tell": 1}, "mean_difference": 0.0533, "mean_absolute_difference_as_percent_of_the_mean_size": 3.7, "mean_absolute_difference_in_changes_between_members_as_percent_of_their_mean_size": 133.3}}}, {"quantity": "the polar phase's d33 with its plane clamped, in pm/V", "methods_and_checks": ["DFT, for one domain at 0 K, from structures that the learned potential PET-MAD proposed. Each functional has its own relaxations. Signs are for an axis along the polarisation, as counted from the fluorite structure. This quantity wasn't checked against measurements in HfO2 or ZrO2."], "members": [{"member": "n = 0 (Hf32O64)", "r²SCAN+rVV10": -3.42, "r²SCAN": -3.1, "PBEsol": -3.42, "LDA": -3.64, "HSE06": -3.11}, {"member": "n = 1 (Hf30CaWO64)", "r²SCAN+rVV10": -3.68, "r²SCAN": -3.5, "PBEsol": -3.64, "LDA": -3.78, "HSE06": -3.58}, {"member": "n = 2 (Hf28Ca2W2O64)", "r²SCAN+rVV10": -3.89, "r²SCAN": -3.7, "PBEsol": -3.82, "LDA": -3.96, "HSE06": -3.74}], "agreement": {"margin": 0.05, "all methods": {"on_each_member's_sign": {"agree": 3, "disagree": 0}, "on_each_pair's_order": {"agree": 3, "disagree": 0}}, "r²SCAN against r²SCAN+rVV10": {"on_each_member's_sign": {"agree": 3, "disagree": 0}, "on_each_pair's_order": {"agree": 3, "disagree": 0}, "mean_difference": 0.23, "mean_absolute_difference_as_percent_of_the_mean_size": 6.3, "mean_absolute_difference_in_changes_between_members_as_percent_of_their_mean_size": 29.8}, "PBEsol against r²SCAN+rVV10": {"on_each_member's_sign": {"agree": 3, "disagree": 0}, "on_each_pair's_order": {"agree": 3, "disagree": 0}, "mean_difference": 0.0367, "mean_absolute_difference_as_percent_of_the_mean_size": 1.0, "mean_absolute_difference_in_changes_between_members_as_percent_of_their_mean_size": 14.9}, "LDA against r²SCAN+rVV10": {"on_each_member's_sign": {"agree": 3, "disagree": 0}, "on_each_pair's_order": {"agree": 3, "disagree": 0}, "mean_difference": -0.13, "mean_absolute_difference_as_percent_of_the_mean_size": 3.5, "mean_absolute_difference_in_changes_between_members_as_percent_of_their_mean_size": 31.9}, "HSE06 against r²SCAN+rVV10": {"on_each_member's_sign": {"agree": 3, "disagree": 0}, "on_each_pair's_order": {"agree": 3, "disagree": 0}, "mean_difference": 0.187, "mean_absolute_difference_as_percent_of_the_mean_size": 5.1, "mean_absolute_difference_in_changes_between_members_as_percent_of_their_mean_size": 44.7}}}, {"quantity": "the tetragonal phase's mean static permittivity", "methods_and_checks": ["DFT, for one domain at 0 K, from structures that the learned potential PET-MAD proposed. Each functional has its own relaxations. Against measurements, the static permittivity of stress-free cells in r²SCAN+rVV10 had errors of −31 to +145% (8 values) in HfO2 and its alloys and −11 to +27% (6 values) in ZrO2 and its alloys."], "members": [{"member": "n = 0 (Hf32O64)", "r²SCAN+rVV10": 79.6, "r²SCAN": 122.1, "PBEsol": 85.4, "LDA": 56.2, "HSE06": 81.3}, {"member": "n = 1 (Hf30CaWO64)", "note": "In every method the tetragonal cell has distorted with the cell's own period, and only 63 to 70% of the Hf and Zr that could have eight bonds keep them. That can halve its permittivity. The tetragonal phase's ions don't respond linearly to fields of ±1 MV/cm in r²SCAN+rVV10, so its linear values may hold only for much smaller ones.", "r²SCAN+rVV10": 55.8, "PBEsol": 65.0, "LDA": 43.6}, {"member": "n = 2 (Hf28Ca2W2O64)", "note": "In every method the tetragonal cell has distorted with the cell's own period, and only 36 to 54% of the Hf and Zr that could have eight bonds keep them. That can halve its permittivity. The tetragonal phase's ions don't respond linearly to fields of ±1 MV/cm in r²SCAN+rVV10, so its linear values may hold only for much smaller ones.", "r²SCAN+rVV10": 46.0, "r²SCAN": 59.2, "PBEsol": 56.7, "LDA": 31.7, "HSE06": 49.6}], "agreement": {"margin": 0.6, "all methods": {"on_each_member's_sign": {"agree": 3, "disagree": 0}, "on_each_pair's_order": {"agree": 3, "disagree": 0}}, "PBEsol against r²SCAN+rVV10": {"on_each_member's_sign": {"agree": 3, "disagree": 0}, "on_each_pair's_order": {"agree": 3, "disagree": 0}, "mean_difference": 8.57, "mean_absolute_difference_as_percent_of_the_mean_size": 14.2, "mean_absolute_difference_in_changes_between_members_as_percent_of_their_mean_size": 14.6}, "LDA against r²SCAN+rVV10": {"on_each_member's_sign": {"agree": 3, "disagree": 0}, "on_each_pair's_order": {"agree": 3, "disagree": 0}, "mean_difference": -16.6, "mean_absolute_difference_as_percent_of_the_mean_size": 27.5, "mean_absolute_difference_in_changes_between_members_as_percent_of_their_mean_size": 33.3}, "r²SCAN against r²SCAN+rVV10": {"on_each_member's_sign": {"agree": 2, "disagree": 0}, "on_each_pair's_order": {"agree": 1, "disagree": 0}, "mean_difference": 27.9, "mean_absolute_difference_as_percent_of_the_mean_size": 44.3, "mean_absolute_difference_in_changes_between_members_as_percent_of_their_mean_size": 87.2}, "HSE06 against r²SCAN+rVV10": {"on_each_member's_sign": {"agree": 2, "disagree": 0}, "on_each_pair's_order": {"agree": 1, "disagree": 0}, "mean_difference": 2.65, "mean_absolute_difference_as_percent_of_the_mean_size": 4.2, "mean_absolute_difference_in_changes_between_members_as_percent_of_their_mean_size": 5.7}}}, {"quantity": "the monoclinic phase's mean static permittivity", "methods_and_checks": ["DFT, for one domain at 0 K, from structures that the learned potential PET-MAD proposed. Each functional has its own relaxations. Against measurements, the static permittivity of stress-free cells in r²SCAN+rVV10 had errors of −31 to +145% (8 values) in HfO2 and its alloys and −11 to +27% (6 values) in ZrO2 and its alloys."], "members": [{"member": "n = 0 (Hf32O64)", "r²SCAN+rVV10": 17.3, "r²SCAN": 17.6, "PBEsol": 18.2, "LDA": 17.5, "HSE06": 17.0}, {"member": "n = 1 (Hf30CaWO64)", "r²SCAN+rVV10": 17.9, "r²SCAN": 18.3, "PBEsol": 18.9, "LDA": 18.0, "HSE06": 17.6}, {"member": "n = 2 (Hf28Ca2W2O64)", "r²SCAN+rVV10": 18.5, "r²SCAN": 19.1, "PBEsol": 19.6, "LDA": 18.5, "HSE06": 18.6}], "agreement": {"margin": 0.2, "all methods": {"on_each_member's_sign": {"agree": 3, "disagree": 0}, "on_each_pair's_order": {"agree": 3, "disagree": 0}}, "r²SCAN against r²SCAN+rVV10": {"on_each_member's_sign": {"agree": 3, "disagree": 0}, "on_each_pair's_order": {"agree": 3, "disagree": 0}, "mean_difference": 0.433, "mean_absolute_difference_as_percent_of_the_mean_size": 2.4, "mean_absolute_difference_in_changes_between_members_as_percent_of_their_mean_size": 25.0}, "PBEsol against r²SCAN+rVV10": {"on_each_member's_sign": {"agree": 3, "disagree": 0}, "on_each_pair's_order": {"agree": 3, "disagree": 0}, "mean_difference": 1.0, "mean_absolute_difference_as_percent_of_the_mean_size": 5.6, "mean_absolute_difference_in_changes_between_members_as_percent_of_their_mean_size": 16.7}, "LDA against r²SCAN+rVV10": {"on_each_member's_sign": {"agree": 3, "disagree": 0}, "on_each_pair's_order": {"agree": 3, "disagree": 0}, "mean_difference": 0.1, "mean_absolute_difference_as_percent_of_the_mean_size": 0.6, "mean_absolute_difference_in_changes_between_members_as_percent_of_their_mean_size": 16.7}, "HSE06 against r²SCAN+rVV10": {"on_each_member's_sign": {"agree": 3, "disagree": 0}, "on_each_pair's_order": {"agree": 3, "disagree": 0}, "mean_difference": -0.167, "mean_absolute_difference_as_percent_of_the_mean_size": 1.3, "mean_absolute_difference_in_changes_between_members_as_percent_of_their_mean_size": 33.3}}}]}